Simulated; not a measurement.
{"formula": "BaFe3(PO4)3", "space_group": "Imma", "property": "a calculation that gave no result", "of": {"calculation": "magnetocrystalline anisotropy", "settings": {"functional": "r2SCAN", "self-consistent": false}}, "method": {"name": "magnetocrystalline anisotropy, for the crystal as relaxed in r²SCAN+U (U = 2.5 eV on Fe)", "program": "dft"}, "notes": ["The remaining notes are on the crystal's structure and ground state.", "In our tests on oxides, the gap in r²SCAN with a U missed measured ones by 0.5 eV on average, and was about as often too wide as too narrow.", "r²SCAN+U can choose the wrong magnetic order, or give one to a crystal that really has none."], "caution": "The crystal's structure or ground state is in some doubt; see the notes after the results.", "structure": {"cell": {"a": 10.582, "b": 13.516, "c": 6.641}, "sites": [["Ba", "4e", 0, 0.25, 0.3913], ["Fe", "4a", 0, 0, 0], ["Fe", "8g", 0.25, 0.6319, 0.25], ["P", "4e", 0, 0.25, 0.8964], ["P", "8g", 0.25, 0.0716, 0.25], ["O", "8h", 0, 0.1563, 0.0269], ["O", "8i", 0.1174, 0.25, 0.7578], ["O", "16j", 0.1378, 0.0014, 0.7942], ["O", "16j", 0.2164, 0.1339, 0.4336]], "relaxed_in": "r²SCAN+U (U = 2.5 eV on Fe)", "starting_structure": "a calculated one from the Materials Project"}, "ground_state": {"method": "r²SCAN+U", "program": "dft", "energy_above_hull_meV_per_atom": 0, "magnetic_order": "ferrimagnetic", "kind_of_order_is_decided_in_this_method": false}, "notes_on_the_results": {"notes": ["The anisotropy is not settled, since the spins' response to spin–orbit coupling comes out unstable. An unstable response may be the method's fault, or the calculated collinear order may be no minimum.", "The remaining notes are on the crystal's structure and ground state.", "The magnetic order is undecided, since the lowest states are too close to rank with confidence.", "The gap depends on the order: in r²SCAN+U and on the same k-points, another state, with opposed spins and no net moment, has a gap that is 0.17 eV wider."]}, "run_times": {"this_calculation": ["r²SCAN single point with force-theorem magnetic anisotropy, stopped by an error, 3 runs (38 atoms, 45 k-points, spin-polarised): 74 s to 4.7 min each on 16 vCPUs (AMD EPYC), summing to 7.8 min."]}}